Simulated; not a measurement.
{"material": "amorphous Si₈₆Al₁₄ oxynitride with 81% N", "family": "silicate glasses and oxynitrides", "design": {"base": "Si", "second": "Al", "second_percent": 14, "third": null, "third_percent": 0, "fourth": null, "fourth_percent": 0, "nitrogen": 81}, "nominal_atomic_percent": {"Al": 5.9, "N": 46.88, "O": 11.0, "Si": 36.23}, "method": "One cell of this glass, which learned potentials quenched from the melt and DFT then relaxed. One cell's values scatter about the glass's. Springs kept the hot anions from pairing. So fast a quench leaves more disorder than a real glass has, and the composition may really crystallise or unmix. VASP then calculated the cells in r²SCAN+rVV10 at one k-point, without spin. A cell counts as relaxed if no force is over 0.15 eV/Å. A learned potential proposes how the ions follow a strain or a field, and directions in which it slides are pinned. That can leave one cell's modulus a fifth too high. The moduli are Voigt's averages, an upper bound. Neighbours are counted within 1.32 times the cation's usual distance to its three nearest anions, and their means are over the cations. The mean bond length averages each kind of bond's median. The formation energy is from the elements' crystals and molecules, whose runs had their own cutoff and k-meshes, with no correction. The electrons' responses are plain r²SCAN's. The spectrum is of independent electrons on a finer mesh, with the empty bands raised by HSE06's shift. Tauc's line is fitted where α is 30,000 to 200,000 per cm, and no gap is given where it ends well below the cells' lowest transitions. The index is at 633 nm, from ε∞ in a finite field, with that spectrum's dispersion.", "check_against_measurements": {"summary": "Against measurements on dense films and bulk glasses of oxides and oxynitrides, this method's mean error, and its root-mean-square error in a change, were: density 1% low and 5% (45 cases); Young's modulus 18% low and 21% (29 cases); index 1% high and 3% (34 cases); dielectric constant κ 3% low and 37% (76 cases); Tauc gap 13% low and 23% (31 cases, and 1 with no value). Over amorphous materials of all sorts, they were 1% high and 2% for 50 bond lengths, and 1% high and 13% for 53 coordination numbers. No formation energy or thermal conductivity was compared.", "properties": {"density": {"bar": "met", "least_change_taken_as_resolved": "12%"}, "Young's modulus": {"bar": "missed, with an error in a change of 21% (23% among films), against a bar of 11% and 64% for predicting no change", "least_change_taken_as_resolved": "26%"}, "refractive index": {"bar": "missed, with an error in a change of 4.1% among films, against a bar of 3.5% and 19% for predicting no change", "least_change_taken_as_resolved": "7%"}, "dielectric constant κ": {"bar": "missed, with an error in a change of 37% (45% among films), against a bar of 15% and 90% for predicting no change", "least_change_taken_as_resolved": "57%"}, "Tauc gap": {"bar": "missed, with an error in a change of 23%, against a bar of 9% and 39% for predicting no change", "least_change_taken_as_resolved": "26%"}, "mean bond length": {"bar": "missed, with an error in a change of 2.7% among films, against a bar of 2% and 22% for predicting no change", "least_change_taken_as_resolved": "4%"}, "mean coordination number": {"bar": "missed, with an error in a change of 13% (15% among films), against a bar of 10% and 69% for predicting no change", "least_change_taken_as_resolved": "17%"}}}, "atoms_in_the_cell": {"Al": 6, "N": 48, "O": 11, "Si": 37}, "density_g_per_cm3": 2.996, "youngs_modulus_gpa": 206.94, "mean_coordination": 4.093, "mean_bond_length_angstrom": 1.746, "formation_energy_ev_per_atom": -1.42, "static_dielectric_constant": 8.361, "refractive_index": 1.953, "tauc_gap_ev": 4.904, "bulk_modulus_gpa": 147.171, "shear_modulus_gpa": 81.753, "electronic_dielectric_constant": 3.715, "hse06_gap_between_levels_at_gamma_ev": 3.903, "failures": [], "structure_from_the_learned_potential": {"cubic_cell_side_angstrom": 10.446, "positions_angstrom": {"Al": [[0.998, 0.61, 4.97], [10.338, 7.056, 9.59], [5.726, 5.308, 2.252], [5.43, 2.113, 8.451], [5.476, 10.382, 3.468], [4.885, 3.677, 5.505]], "N": [[10.074, 4.66, 4.352], [0.502, 3.379, 9.487], [2.62, 8.692, 9.515], [5.428, 8.76, 8.55], [9.646, 0.196, 5.466], [4.562, 0.741, 7.454], [0.333, 3.306, 1.866], [8.582, 7.054, 6.789], [0.195, 8.395, 8.101], [6.926, 5.374, 0.78], [8.33, 2.839, 0.187], [8.357, 3.062, 3.558], [0.295, 5.867, 8.159], [3.477, 7.3, 5.134], [0.874, 6.988, 5.661], [2.479, 1.425, 5.829], [9.813, 9.744, 2.658], [6.76, 0.996, 8.912], [2.506, 9.299, 6.746], [5.753, 3.49, 1.895], [4.452, 0.97, 2.26], [8.194, 7.852, 1.495], [0.163, 8.508, 0.391], [4.641, 9.93, 5.084], [7.309, 4.711, 5.566], [1.532, 0.569, 8.548], [1.538, 9.355, 4.276], [5.008, 5.254, 4.309], [3.061, 2.761, 8.236], [4.276, 6.326, 1.803], [8.505, 4.404, 7.937], [5.52, 2.388, 4.371], [5.335, 8.492, 3.201], [5.659, 3.608, 7.272], [10.27, 7.171, 3.198], [2.104, 5.649, 3.531], [7.725, 2.097, 6.121], [4.061, 0.554, 9.891], [3.123, 4.275, 5.823], [9.296, 1.235, 8.293], [7.439, 9.811, 6.839], [0.613, 3.049, 7.037], [9.701, 5.525, 0.437], [2.291, 7.95, 1.908], [7.585, 6.036, 3.534], [6.176, 7.487, 5.656], [2.789, 2.606, 0.519], [7.324, 0.45, 3.736]], "O": [[8.577, 0.021, 0.264], [8.365, 7.003, 9.399], [4.696, 8.867, 0.726], [5.805, 3.492, 9.676], [3.189, 3.269, 2.97], [6.285, 5.926, 8.327], [8.292, 8.511, 4.443], [2.143, 4.972, 0.952], [3.749, 4.951, 9.221], [0.594, 1.972, 3.993], [2.074, 0.004, 1.171]], "Si": [[3.356, 5.616, 4.756], [2.658, 3.695, 9.631], [6.823, 3.683, 0.597], [10.111, 3.106, 3.438], [7.216, 2.012, 4.401], [0.741, 8.644, 2.983], [8.225, 6.365, 0.54], [3.39, 0.99, 0.943], [3.171, 1.086, 8.56], [6.417, 6.002, 4.888], [2.084, 8.245, 5.467], [8.565, 7.399, 3.111], [8.23, 1.271, 9.699], [1.603, 9.272, 8.195], [4.851, 8.283, 4.838], [7.403, 3.599, 6.849], [2.057, 3.485, 1.796], [9.871, 3.823, 0.45], [4.728, 2.543, 2.83], [8.814, 10.144, 4.037], [9.23, 9.239, 1.089], [3.589, 0.168, 6.158], [4.303, 9.201, 9.642], [10.356, 7.117, 7.051], [7.623, 8.285, 6.075], [0.427, 1.862, 8.359], [1.787, 8.959, 0.535], [8.384, 4.629, 4.247], [6.134, 10.111, 7.976], [8.594, 0.707, 6.73], [2.618, 6.194, 1.982], [7.912, 6.087, 8.076], [5.267, 4.702, 8.617], [0.584, 6.047, 4.226], [10.276, 4.281, 8.028], [2.286, 2.983, 6.542], [4.341, 7.989, 1.993]]}}, "structure_relaxed_by_dft": {"cubic_cell_side_angstrom": 10.434, "positions_angstrom": {"Al": [[1.004, 0.604, 4.957], [10.318, 7.054, 9.579], [5.713, 5.286, 2.265], [5.417, 2.133, 8.442], [5.475, 10.352, 3.454], [4.888, 3.683, 5.493]], "N": [[10.064, 4.649, 4.355], [0.491, 3.373, 9.484], [2.618, 8.676, 9.492], [5.435, 8.745, 8.537], [9.644, 0.189, 5.461], [4.566, 0.746, 7.449], [0.325, 3.312, 1.868], [8.578, 7.046, 6.776], [0.191, 8.393, 8.09], [6.919, 5.367, 0.803], [8.32, 2.841, 0.183], [8.341, 3.06, 3.543], [0.291, 5.864, 8.157], [3.473, 7.289, 5.117], [0.888, 6.973, 5.658], [2.477, 1.424, 5.83], [9.799, 9.734, 2.656], [6.742, 1.014, 8.905], [2.505, 9.293, 6.733], [5.733, 3.47, 1.89], [4.44, 0.95, 2.269], [8.183, 7.853, 1.496], [0.159, 8.505, 0.383], [4.642, 9.915, 5.076], [7.305, 4.702, 5.557], [1.529, 0.576, 8.539], [1.541, 9.343, 4.261], [5.01, 5.244, 4.288], [3.068, 2.772, 8.242], [4.266, 6.299, 1.798], [8.493, 4.401, 7.93], [5.509, 2.387, 4.372], [5.333, 8.467, 3.194], [5.648, 3.616, 7.258], [10.26, 7.165, 3.199], [2.098, 5.628, 3.512], [7.726, 2.1, 6.104], [4.054, 0.539, 9.884], [3.131, 4.275, 5.818], [9.281, 1.239, 8.28], [7.424, 9.81, 6.83], [0.62, 3.059, 7.031], [9.692, 5.526, 0.43], [2.285, 7.928, 1.893], [7.581, 6.037, 3.533], [6.167, 7.475, 5.658], [2.781, 2.587, 0.53], [7.311, 0.446, 3.73]], "O": [[8.564, 0.028, 0.264], [8.356, 7.001, 9.393], [4.699, 8.832, 0.717], [5.8, 3.501, 9.664], [3.184, 3.254, 2.976], [6.279, 5.928, 8.317], [8.276, 8.507, 4.439], [2.145, 4.942, 0.919], [3.743, 4.963, 9.217], [0.594, 1.967, 3.985], [2.065, 10.422, 1.173]], "Si": [[3.353, 5.609, 4.741], [2.648, 3.707, 9.648], [6.814, 3.678, 0.607], [10.094, 3.101, 3.436], [7.203, 2.012, 4.39], [0.74, 8.635, 2.972], [8.21, 6.363, 0.545], [3.381, 0.976, 0.946], [3.167, 1.093, 8.561], [6.416, 5.995, 4.887], [2.087, 8.239, 5.458], [8.56, 7.4, 3.108], [8.216, 1.277, 9.685], [1.597, 9.268, 8.18], [4.848, 8.267, 4.836], [7.398, 3.595, 6.84], [2.046, 3.459, 1.807], [9.852, 3.822, 0.452], [4.718, 2.524, 2.831], [8.805, 10.138, 4.033], [9.217, 9.235, 1.086], [3.593, 0.171, 6.148], [4.302, 9.179, 9.626], [10.352, 7.112, 7.043], [7.609, 8.279, 6.081], [0.423, 1.865, 8.347], [1.785, 8.936, 0.521], [8.375, 4.625, 4.236], [6.117, 10.113, 7.967], [8.583, 0.711, 6.719], [2.608, 6.172, 1.963], [7.907, 6.085, 8.068], [5.256, 4.709, 8.607], [0.586, 6.037, 4.222], [10.264, 4.278, 8.025], [2.293, 2.983, 6.545], [4.34, 7.96, 1.986]]}}, "run_times": ["melt and quench on the learned potential PET-MAD-S 1.6 (with VASP's single points, to correct its pressure), 6 runs (100 to 102 atoms): 3,208 to 9,278 s each on 4 vCPUs (AMD EPYC, Intel Xeon).", "r²SCAN+rVV10 relaxation in VASP, 6 runs (100 to 102 atoms): 159 to 345 s each on 16 vCPUs (AMD EPYC, Intel Xeon).", "r²SCAN response to a field in VASP, 4 runs (100 to 102 atoms): 325 to 932 s each on 16 vCPUs (AMD EPYC, Intel Xeon).", "r²SCAN+rVV10 force constants in VASP, 4 runs (100 to 102 atoms): 298 to 565 s each on 16 vCPUs (AMD EPYC, Intel Xeon).", "r²SCAN+rVV10 elastic constants in VASP, 6 runs (100 to 102 atoms): 442 to 2,869 s each on 16 vCPUs (AMD EPYC, Intel Xeon).", "HSE06 levels in VASP, 4 runs (100 to 102 atoms): 81 to 177 s each on 16 vCPUs (AMD EPYC, Intel Xeon).", "r²SCAN optical spectrum in VASP, 4 runs (100 to 102 atoms): 321 to 659 s each on 16 vCPUs (AMD EPYC, Intel Xeon)."]}